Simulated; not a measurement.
{"formula": "Cu2MnF8", "space_group": "Fmm2", "property": "altermagnetism and spin splitting", "method": {"name": "r²SCAN+U (U = 3 eV on Cu and 1.7 eV on Mn)", "program": "dft", "known_error": "Its classing of a given order agreed with a second analysis for all 137 antiferromagnets in our tests, so it is as sure as the calculated order and structure."}, "notes": ["These values belong to the calculated collinear order, which may well not be the real one, and another order would have others.", "The remaining notes are on the crystal's structure and ground state.", "In our tests on five chlorides and bromides, the gap in r²SCAN with a U was up to 1.5 eV too narrow. We have tested no fluoride, whose gap may be several eV too narrow.", "r²SCAN+U can choose the wrong magnetic order, or give one to a crystal that really has none.", "Where Cu is beyond divalent, the gap and the moments can be false: r²SCAN with a U gave both to LaCuO₃, whose films are paramagnetic metals (Wang et al., arXiv:2504.07369, 2025).", "With a U, an order of the d orbitals can distort a crystal far more than it really does."], "caution": "The crystal's structure or ground state is in some doubt; see the notes after the results.", "values": {"is_altermagnet": false, "largest_spin_moment_within_a_sphere_μB": 2.45}, "structure": {"cell": {"a": 6.288, "b": 6.61, "c": 11.518}, "sites": [["Cu", "4a", 0, 0, 0], ["Cu", "4a", 0, 0, 0.3558], ["Mn", "4a", 0, 0, 0.6399], ["F", "8c", 0, 0.2269, 0.8801], ["F", "8c", 0, 0.2283, 0.1302], ["F", "8d", 0.198, 0, 0.5134], ["F", "8d", 0.2152, 0, 0.7386]], "relaxed_in": "r²SCAN+U (U = 3 eV on Cu and 1.7 eV on Mn)", "starting_structure": "a calculated one from the Open Quantum Materials Database"}, "ground_state": {"method": "r²SCAN+U", "program": "dft", "energy_above_hull_meV_per_atom": 99, "magnetic_order": "antiferromagnetic", "kind_of_order_is_decided_in_this_method": false}, "notes_on_the_results": {"notes": ["In the calculated order, spins are opposed in all of the Cu2–Mn pairs at 3.27 Å and in all of the Cu1–Mn pairs at 3.53 Å. An element's sites are numbered as they come in the structure. The real crystal's pattern can be another.", "It isn't an altermagnet, since a translation takes one spin's atoms to the other's, which makes the two spins' bands the same at every k-point. None of the orders that were searched is one.", "The remaining notes are on the crystal's structure and ground state.", "The crystal's relaxation began in space group I-4 with 11 atoms in the primitive cell, and didn't keep that symmetry.", "The magnetic order is undecided, since the states that were compared may fill their orbitals differently.", "Against the structure on which the magnetic orders were first compared, the lowest one's relaxation strains the crystal by up to 2.6% and shifts atoms by up to 0.50 Å."]}}